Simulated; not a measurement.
{"what": "The passage of one Pb atom through monolayer h-BN with a four-atom hole (one N and its three neighbours).", "series": ["Metals through monolayer h-BN with a four-atom hole (one N and its three neighbours) (the metal changes)", "Pb through openings in monolayer h-BN (the opening changes)"], "method": "Plane-wave PAW DFT in our DFT code, with a smooth cutoff about 510 eV, Gaussian smearing of 0.01 eV, a dipole correction and a search for lower electronic states at each minimum and top. Structures, and every value that names no other method, are from r²SCAN+rVV10 on Γ alone, at its own lattice constant. The values of HSE06+rVV10, rev-vdW-DF2, RPBE are single points at those structures, and not their own minima or saddles. HSE06's rVV10 has our DFT code's own fitted damping. RPBE has no dispersion. The periodic cell is neutral, with one guest, and the sheet free-standing, with no substrate, metal film or field. Energies are static, with no zero-point or thermal terms, and with collinear spin and no spin–orbit coupling.", "search": "The learned potential PET-MAD-S 1.6 proposed the structures: it dropped the atom on up to ten spots of each face (or of one, where they're alike) and put it at 16 random places in the sheet, all within 3.1 Å of the defect's middle, and relaxed 5 ways through, of which 2 had their minima relaxed in DFT. The minima and tops given here were then relaxed in r²SCAN+rVV10, with every atom free and the cell fixed, the tops by a climbing elastic band. The atom was also dropped into the widest channel in r²SCAN+rVV10 itself. The path is the lowest over all those hops, which may be joined through copies by symmetry. Hops that looked far lower than the highest weren't climbed. No path was tried on which the atom stays behind in place of one of the sheet's, so a lower route may exist.", "lab_check": "The barriers are unchecked, as we found no measured one for a metal's passage through a known opening. Against related measurements, mostly on supported sheets or bulk crystals, r²SCAN+rVV10 missed two of our marks. Taking a top under the free atom's energy plus 0.3 eV as passable, it gave 4 of 5 reported outcomes (3 of them inferred with DFT's help), but not the only one that was blocked, Au at bilayer silica. For K on graphene it gave a binding 46% (0.46 eV) stronger, and a height just over 7% lower, than those on graphite, against marks of 25% and 7%. It met our marks on 6 bond lengths in graphene's holes (1.2% off on average; 4 are EXAFS fits of N-doped carbon powders) and on adatoms' sites and magnetism (5 of 6 right, but not Co's site).", "known_errors": "The search can miss a lower path or minimum. A second one, with other random starts and twice the effort, moved 5 of 58 random cases' barriers by over 0.1 eV: one down by 0.4 eV (53%), and four up by 8 to 14%. Another learned potential led DFT to a barrier over 0.1 eV lower in 2 of 27 (by 4 to 5%), and to such a deeper minimum in 1 of 28 (by 7% of its binding). Cells about twice as large moved 10 barriers by 0.05 eV on average (1.5% of their mean, but 45% of the smallest), and their binding energies by up to 7%, though the cases that depend most on the k-mesh weren't among them. In 4 cases VASP, on the same structures, differed by up to 0.02 eV in the barrier (at most 8%) and up to 0.13 eV in the binding energy (29% of that one).", "definitions": "A minimum counts if the guest has pulled none of the sheet's atoms from its place and lies within 3.9 Å of the defect's axis, or else only where no other was found. A landing is the lowest such one that an atom dropped from that side relaxed into, which can lie within the sheet, or at which the proposed paths stopped at over 0.5 Å from the middle on that side, if the way from there has the same top. A barrier is the path's top over that landing, so it leaves out the energy to get away again afterwards. The binding energy is the free atom's and the empty sheet's, less that of the deepest minimum that counts, which needn't lie on the path. A height is over the sheet's middle plane, as that lies about the atom. The solid metal is fcc Pb.", "empty_sheet": {"cell": "B33N35", "unstrained_lattice_constant_A": 2.499, "faces_are_alike": true, "widest_straight_channel_radius_to_the_nuclei_A": 2.3, "buckling_A": 0.0, "cell_moment_muB": {"r²SCAN+rVV10": 0.0, "HSE06+rVV10": 0.0, "rev-vdW-DF2": 0.0, "RPBE": 0.0}, "highest_filled_and_lowest_empty_level_from_the_upper_vacuum_eV": {"r²SCAN+rVV10": [-5.93, -3.62], "HSE06+rVV10": [-6.51, -3.04]}, "about": "This is the lowest form that was found from starts near the plain cut. One whose atoms have hopped to other sites could be lower.", "largest_move_as_the_opening_relaxed_A": 0.48}, "free_atom_moment_muB": {"r²SCAN+rVV10": 2.0, "HSE06+rVV10": 2.0, "rev-vdW-DF2": 2.0, "RPBE": 2.0}, "outcome": "In r²SCAN+rVV10 the opening holds the atom 5.8 eV more tightly than the perfect sheet does, so getting away costs more than passing.", "energies": {"barrier_from_above_eV": {"r²SCAN+rVV10": 0.07, "HSE06+rVV10": 0.06, "rev-vdW-DF2": 0.12, "RPBE": 0.17}, "binding_energy_eV": {"r²SCAN+rVV10": 6.29, "HSE06+rVV10": 6.23, "rev-vdW-DF2": 5.0, "RPBE": 4.0}, "top_over_the_free_atom_eV": {"r²SCAN+rVV10": -6.22, "HSE06+rVV10": -6.17, "rev-vdW-DF2": -4.88, "RPBE": -3.83}, "deepest_minimum_over_the_solid_metal_eV": {"r²SCAN+rVV10": -3.19}, "top_over_the_solid_metal_eV": {"r²SCAN+rVV10": -3.12}, "deepest_minimum_over_an_adatom_on_the_perfect_sheet_eV": {"r²SCAN+rVV10": -5.76, "HSE06+rVV10": -5.72, "rev-vdW-DF2": -4.51, "RPBE": -3.99}, "top_over_an_adatom_on_the_perfect_sheet_eV": {"r²SCAN+rVV10": -5.69, "HSE06+rVV10": -5.67, "rev-vdW-DF2": -4.39, "RPBE": -3.81}}, "agreement": {"barrier_from_above": "The 4 functionals span 0.11 eV, and agree on the sign.", "binding_energy": "The 4 functionals span 2.29 eV (36% of r²SCAN+rVV10's value), and agree on the sign.", "top_over_the_free_atom": "The 4 functionals span 2.39 eV (38% of r²SCAN+rVV10's value), and agree on the sign."}, "landing_from_above": {"height_A": 1.14, "nearest_neighbours_A": {"N": [2.19, 2.19]}, "guest_hirshfeld_moment_muB": 0.0, "guest_bader_charge_e": 1.23, "largest_move_of_a_sheet_atom_A": 0.85, "cell_moment_muB": {"r²SCAN+rVV10": 0.0, "HSE06+rVV10": 0.0, "rev-vdW-DF2": 0.0, "RPBE": 0.0}, "highest_filled_and_lowest_empty_level_from_the_upper_vacuum_eV": {"r²SCAN+rVV10": [-5.77, -4.73], "HSE06+rVV10": [-6.32, -4.39]}}, "top_of_the_path": {"height_A": 0.46, "nearest_neighbours_A": {"N": [2.17, 2.18]}, "guest_hirshfeld_moment_muB": 0.0, "guest_bader_charge_e": 1.29, "largest_move_of_a_sheet_atom_A": 0.92, "cell_moment_muB": {"r²SCAN+rVV10": 0.0, "HSE06+rVV10": 0.0, "rev-vdW-DF2": 0.0, "RPBE": 0.0}, "highest_filled_and_lowest_empty_level_from_the_upper_vacuum_eV": {"r²SCAN+rVV10": [-5.91, -4.87], "HSE06+rVV10": [-6.45, -4.6]}, "energy_of_bending_the_sheet_alone_eV": 0.76}, "path": {"about": "From above to below, in r²SCAN+rVV10. Energies count from the landing from above, and the images' include the smearing's entropy.", "steps": [{"minimum_eV": 0.0, "height_A": 1.14, "nearest_neighbours_A": {"N": [2.19, 2.19]}}, {"hop": "climbed", "top_eV": 0.07, "images_height_A": [1.14, 1.04, 1.03, 0.46, -0.46, -1.12, -1.02, -1.14], "images_eV": [0.0, 0.04, 0.03, 0.07, 0.07, 0.03, 0.04, 0.0], "images_cell_moment_muB": [0.0, 0.0, 0.0, 0.0, 0.0, 0.0, 0.0, 0.0]}, {"minimum_eV": 0.0, "height_A": -1.14, "nearest_neighbours_A": {"N": [2.19, 2.19]}}], "crosses_this_far_from_the_axis_A": 0.5, "higher_paths_tops_eV": [0.18]}, "structures": {"about": "Cartesian positions in Å, from r²SCAN+rVV10, of the guest and of 24 of the sheet's atoms about its way.", "cell": [[14.996, 0.0, 0.0], [-7.498, 12.987, 0.0], [0.0, 0.0, 14.0]], "empty": ["B -2.51 2.80 0.00", "N -1.40 1.83 0.00", "B 1.17 -3.57 0.00", "N 2.45 -4.28 0.00", "N 0.89 -2.13 0.00", "N 2.29 0.29 0.00", "B 0.00 2.41 0.00", "N 1.40 1.83 0.00", "N 0.00 4.07 0.00", "B 2.09 -1.20 0.00", "N 3.52 -2.03 0.00", "B 3.68 0.77 0.00", "B 2.51 2.80 0.00", "N 3.78 2.18 0.00", "B -3.66 -3.52 0.00", "N -2.45 -4.28 0.00", "N -3.52 -2.03 0.00", "B -3.68 0.77 0.00", "N -2.29 0.29 0.00", "N -3.78 2.18 0.00", "B -1.17 -3.57 0.00", "N 0.00 -4.37 0.00", "B -2.09 -1.20 0.00", "N -0.89 -2.12 0.00"], "landing_from_above": ["Pb -0.04 -0.74 1.45", "B -2.53 2.87 -0.14", "N -1.26 2.24 -0.19", "B 1.27 -3.58 0.32", "N 2.51 -4.33 0.08", "N 1.39 -2.19 0.62", "N 2.69 -0.07 0.65", "B 0.00 2.83 0.07", "N 1.26 2.28 0.41", "N 0.00 4.30 -0.03", "B 2.59 -1.49 0.43", "N 3.81 -2.18 0.09", "B 3.78 0.73 0.23", "B 2.52 2.88 0.18", "N 3.76 2.16 0.10", "B -3.76 -3.62 -0.07", "N -2.51 -4.32 0.03", "N -3.80 -2.17 -0.08", "B -3.78 0.74 0.00", "N -2.66 -0.04 0.38", "N -3.78 2.17 -0.13", "B -1.27 -3.57 0.24", "N 0.00 -4.30 0.25", "B -2.57 -1.47 0.20", "N -1.37 -2.16 0.44"], "top_of_the_path": ["Pb -0.04 -0.53 0.56", "B -2.54 2.87 0.04", "N -1.28 2.27 0.24", "B 1.26 -3.58 0.35", "N 2.51 -4.33 0.25", "N 1.37 -2.18 0.64", "N 2.69 -0.07 0.75", "B -0.01 2.84 0.02", "N 1.26 2.24 -0.18", "N 0.00 4.31 -0.04", "B 2.60 -1.49 0.58", "N 3.83 -2.19 0.35", "B 3.78 0.73 0.33", "B 2.52 2.87 -0.01", "N 3.76 2.16 0.12", "B -3.76 -3.62 -0.28", "N -2.50 -4.32 -0.15", "N -3.81 -2.18 -0.40", "B -3.79 0.74 -0.29", "N -2.65 -0.05 -0.56", "N -3.78 2.17 -0.09", "B -1.26 -3.56 -0.03", "N 0.00 -4.28 0.16", "B -2.55 -1.47 -0.36", "N -1.34 -2.13 -0.13"]}, "run_times": ["relaxation with r²SCAN+rVV10 in our DFT code (2 atoms): 4 s on 8 vCPUs (AMD EPYC).", "starting structures, relaxed by the learned potential PET-MAD-S 1.6 (68 atoms): 63 s on 4 vCPUs (AMD EPYC).", "r²SCAN+rVV10 relaxations in our DFT code, with searches for lower electronic states, 21 runs (68 to 69 atoms): 26 to 585 s each on 16 vCPUs (AMD EPYC, Intel Xeon).", "a search for resting places and paths, by the learned potential PET-MAD-S 1.6 (69 atoms): 463 s on 8 vCPUs (Intel Xeon).", "r²SCAN+rVV10 climbing elastic band in our DFT code, with a search for lower electronic states at its top, 2 runs (69 atoms): 1,521 to 1,661 s each on 16 vCPUs (AMD EPYC, Intel Xeon).", "single points in our DFT code, with searches for lower electronic states, by r²SCAN+rVV10, rev-vdW-DF2, RPBE, 4 runs (1 to 69 atoms): 54 to 271 s each on 16 vCPUs (AMD EPYC, Intel Xeon).", "HSE06+rVV10 single point in our DFT code, started from r²SCAN+rVV10's, with searches for lower electronic states, 2 runs (69 atoms): 27 to 32 s each on one H100.", "single points in our DFT code, with searches for lower electronic states, by r²SCAN+rVV10 (68 atoms): 119 s on 16 vCPUs (AMD EPYC).", "HSE06+rVV10 single point in our DFT code, started from r²SCAN+rVV10's, with searches for lower electronic states, 2 runs (1 to 68 atoms): 16 to 31 s each on one H200.", "r²SCAN+rVV10 relaxation of the solid metal in our DFT code (1 atoms): 18 s on 8 vCPUs (AMD EPYC)."]}